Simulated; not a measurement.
{"formula": "CaCuSn4", "space_group": "Cmcm", "property": "orbital make-up of the electronic states", "method": {"name": "r²SCAN, with Löwdin's projections of the states", "program": "our DFT code", "known_error": "In our tests on 61 crystals, our DFT code and VASP agreed within 0.05 eV on a centre and 1 point on a share nine times in ten, but another choice of orbitals often changes a share by 10 to 60% of itself, and typically moves a centre by 0.1 eV, or by 0.3 for an early metal's d and 0.7 for a metal's p."}, "notes": ["Our DFT code projects the states on free atoms' orbitals, made orthogonal by Löwdin's method, and our own script averages over energy, so counts and shares are approximate.", "A shell's centre is the mean energy of the middle 80% of its filled states, over all its element's atoms, and its marks are the means around their 10% and 90% points. Its count includes its share of the bonds, so a formally empty shell has one too.", "Energies are from the Fermi level, and states are counted down to −12 eV, or −17 for Sn 5s and Sn 5p. A shell may have gaps between its marks, so its centre is a mean and needn't be a level. Weight in a distant band can pull a mark far out, and the centre too.", "Densities of states are of both spins, and are converged to about 5%, except beside narrow peaks and in dips. Those at the Fermi level are averaged over about 0.1 eV, so beside a steep edge they take in its tail.", "The rest of the states lies in shells that aren't named, such as most elements' outer s, or in no orbital, as between the atoms. Most metals' empty p shells aren't projected on, so their neighbours' counts and shares take in part of that weight.", "The empty d shell of Ca is projected on for the shares, and not for the counts.", "The d shell of Ca is wide enough to take in part of the neighbours' states, so its weight at the Fermi level can be too high.", "These states are calculated without spin–orbit coupling, which would split Sn 5p.", "The remaining notes are on the crystal's structure and ground state.", "r²SCAN puts grey tin, the reference for Sn, about 0.1 eV per atom too far below white tin, the metal (against the real difference in Mehl et al., arXiv:2010.07168). So a metal's formation energy can be about 0.1 eV too high for each Sn atom, as our fit to measured intermetallics also finds, with a wide scatter. That changes its energy above the hull only where elemental Sn is a competing phase."], "values": {"filled_shells": {"Cu 3d": {"electrons_per_atom": 9.7, "centre_eV": -3.64, "lower_mark_eV": -4.3, "upper_mark_eV": -2.8}, "Sn 5s": {"electrons_per_atom": 1.6, "centre_eV": -7.02, "lower_mark_eV": -9.9, "upper_mark_eV": -2.0}, "Sn 5p": {"electrons_per_atom": 2.8, "centre_eV": -2.97, "lower_mark_eV": -7.5, "upper_mark_eV": -0.6}}, "states_at_the_fermi_level_per_eV_per_atom": 0.44, "mean_states_per_eV_per_atom_in_ranges_from_the_fermi_level": {"−1.5 to 0 eV": 0.43, "−0.3 to 0 eV": 0.43, "0 to 0.3 eV": 0.37, "0 to 1.5 eV": 0.4}, "shares_at_the_fermi_level_percent": {"Sn 5p": 66, "Sn 5s": 13, "Ca 3d": 11, "Cu 3d": 4, "the rest": 5}, "states_at_the_fermi_level_per_eV_per_atom_of_its_element": {"Ca 3d": 0.3, "Cu 3d": 0.11, "Sn 5s": 0.088, "Sn 5p": 0.43}}, "structure": {"cell": {"a": 4.284, "b": 21.641, "c": 6.486}, "sites": [["Ca", "4c", 0, 0.4014, 0.25], ["Cu", "4c", 0, 0.6944, 0.25], ["Sn", "4a", 0, 0, 0], ["Sn", "4c", 0, 0.5727, 0.25], ["Sn", "8f", 0, 0.1973, 0.5034]], "relaxed_in": "r²SCAN", "starting_structure": "a calculated one from the Alexandria database"}, "ground_state": {"method": "r²SCAN", "program": "our DFT code", "energy_above_hull_meV_per_atom": 86, "magnetic_order": "none"}, "notes_on_the_results": {"notes": ["Within 1.5 eV of the Fermi level the density of states, per eV and atom and averaged over about 0.1 eV, is highest (0.64) at +1.45 eV. Within 1.5 eV of the Fermi level it is lowest (0.32) at +0.30 eV."]}, "run_times": {"this_property": ["Our DFT code, r²SCAN single point with density of states, 2 runs (12 atoms, 486 k-points, 2,560-point k-mesh for the density of states): 80 to 82 s each on 16 vCPUs (AMD EPYC).", "Of these, the runs added for the analysis of the shells (methods run: r²SCAN) used 21 vCPU-minutes.", "Of these, the runs added for the analysis of the Fermi level (methods run: r²SCAN) used 22 vCPU-minutes.", "A calculation may also rest on runs that weren't added for it."]}}